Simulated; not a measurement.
{"formula": "C9H3Cl2NO2S", "space_group": "C2/c", "property": "relaxed structure and formation energy", "method": {"name": "r²SCAN+rVV10", "program": "dft", "known_error": "On molecular and organic crystals with hydrogen in our tests, none with a Hubbard U, it put 14 formation energies 0.1 eV per atom below their measured enthalpies, and made volumes 5% too small, on average. Its competing phases and elements may have used any of our builds. Put on one zero, their energies agreed within 0.13 meV per atom in nine of ten, but about one magnetic run in fifty ended in another state."}, "notes": ["The hull is built from a list of measured and predicted phases of these elements, in the same method. Most of those were relaxed by a learned potential and then loosely by DFT, which in a few left the potential's cell as it was.", "The cohesive energy is relative to free atoms, and not to free molecules.", "An organic compound can lie far above the hull and still keep, since its bonds change only over high barriers.", "The groups are judged by their atoms' distances, and leave out bonds to metals.", "A label such as C1 counts that element's sites, in the structure's order.", "The formation energy is relative to graphite, H₂ molecules, O₂ molecules, N₂ molecules, orthorhombic S₈ and Cl₂ molecules.", "Our list of phases has no other structure of this formula, so none was compared.", "In a crystal of molecules, the gap in r²SCAN+rVV10 was typically 35 to 45% narrower than by G₀W₀ in our tests."], "structure": {"cell": {"a": 18.091, "b": 5.794, "c": 18.67, "beta": 111.01}, "sites": [["C", "8f", 0.0297, 0.1904, 0.1145], ["C", "8f", 0.072, 0.1692, 0.0674], ["C", "8f", 0.1017, 0.1842, 0.6293], ["C", "8f", 0.113, 0.0431, 0.576], ["C", "8f", 0.1166, 0.2741, 0.9713], ["C", "8f", 0.1503, 0.3794, 0.8695], ["C", "8f", 0.1577, 0.0646, 0.9799], ["C", "8f", 0.1949, 0.1802, 0.8745], ["C", "8f", 0.1981, 0.0199, 0.9311], ["H", "8f", 0.009, 0.3298, 0.383], ["H", "8f", 0.1262, 0.353, 0.6472], ["H", "8f", 0.2316, 0.138, 0.4367], ["O", "8f", 0.0759, 0.3367, 0.0168], ["O", "8f", 0.1603, 0.0955, 0.5346], ["N", "8f", 0.1139, 0.4244, 0.9177], ["S", "8f", 0.0415, 0.0527, 0.6701], ["Cl", "8f", 0.138, 0.4198, 0.2973], ["Cl", "8f", 0.2449, 0.1299, 0.8133]], "relaxed_in": "r²SCAN+rVV10", "before_relaxation": {"source": "a measured one from the Crystallography Open Database", "space_group": "C2/c", "cell": {"a": 18.03, "b": 5.891, "c": 18.931, "beta": 110.09}, "sites": [["C", "8f", 0.0301, 0.1924, 0.1133], ["C", "8f", 0.0727, 0.1717, 0.0671], ["C", "8f", 0.1027, 0.1744, 0.6284], ["C", "8f", 0.114, 0.0373, 0.5758], ["C", "8f", 0.1172, 0.2722, 0.9706], ["C", "8f", 0.1505, 0.3722, 0.8692], ["C", "8f", 0.1583, 0.0668, 0.9791], ["C", "8f", 0.1945, 0.1758, 0.8736], ["C", "8f", 0.1981, 0.0199, 0.9301], ["H", "8f", 0.0043, 0.315, 0.3856], ["H", "8f", 0.1242, 0.318, 0.6441], ["H", "8f", 0.2284, 0.12, 0.4355], ["O", "8f", 0.0768, 0.3368, 0.0165], ["O", "8f", 0.162, 0.0898, 0.5344], ["N", "8f", 0.1137, 0.4195, 0.9172], ["S", "8f", 0.0415, 0.0451, 0.6689], ["Cl", "8f", 0.1388, 0.4302, 0.2982], ["Cl", "8f", 0.2438, 0.1237, 0.8119]]}}, "values": {"formation_energy_eV_per_atom": -0.096, "energy_above_hull_meV_per_atom": 347, "cohesive_energy_eV_per_atom": 5.24, "band_gap_eV": 2.85, "gap_is_direct": true, "least_direct_gap_eV": 2.85, "density_g_per_cm3": 1.89, "volume_Å3_per_atom": 12.69, "magnetic_order": "none", "covalent_groups_of_non_metals_per_formula_unit": {"C9H3Cl2NO2S": 1}, "dimensions_of_bonding": 0, "is_polar": false, "nearest_neighbours_Å": {"C–H": 1.08, "C–N": 1.31, "C–C": 1.36, "C–O": 1.36, "C–S": 1.71, "C–Cl": 1.72}, "neighbours": {"C1 and C3": "1 H at 1.08 Å, 1 C at 1.36 Å and 1 S at 1.71 to 1.72 Å (C–C–S 110°)", "C2, C4 and C7": "2 C at 1.36 to 1.42 Å and 1 O at 1.37 to 1.38 Å", "C5": "1 N at 1.31 Å, 1 O at 1.36 Å and 1 C at 1.40 Å", "C6": "1 N at 1.32 Å, 1 C at 1.39 Å (N–C–C 123°) and 1 Cl at 1.73 Å", "C8": "2 C at 1.39 Å (118° apart) and 1 Cl at 1.72 Å", "C9": "1 H at 1.08 Å and 2 C at 1.38 and 1.39 Å (C–C–C 119°)", "H1, H2 and H3": "1 C at 1.08 Å", "O1 and O2": "2 C at 1.36 to 1.38 Å (114° apart)", "N": "2 C at 1.31 and 1.32 Å (120° apart)", "S": "2 C at 1.71 and 1.72 Å (93° apart)", "Cl1 and Cl2": "1 C at 1.72 to 1.73 Å"}, "lowest_mixture_of_other_formulas": [{"formula": "C", "share_of_atoms": 0.44}, {"formula": "NH4Cl", "space_group": "P-43m", "share_of_atoms": 0.25, "formation_energy_eV_per_atom": -0.706, "structure_is_from": "the Materials Project"}, {"formula": "CO2", "space_group": "Pa-3", "share_of_atoms": 0.167, "formation_energy_eV_per_atom": -1.384, "structure_is_from": "the Materials Project"}, {"formula": "S2Cl2", "space_group": "Fdd2", "share_of_atoms": 0.111, "formation_energy_eV_per_atom": -0.269, "structure_is_from": "the Materials Project"}, {"formula": "C2Cl6", "space_group": "Pnma", "share_of_atoms": 0.018, "formation_energy_eV_per_atom": -0.301, "structure_is_from": "the Materials Project"}, {"formula": "N2", "space_group": "P4_2/mnm", "share_of_atoms": 0.014, "formation_energy_eV_per_atom": -0.047, "structure_is_from": "the Materials Project"}], "energy_above_that_mixture_meV_per_atom": 347}, "measured": ["Measured at 120 K: a = 18.030 Å, b = 5.891 Å, c = 18.931 Å and β = 110.09° (Krompiec et al., Journal of Materials Chemistry C, 2018; COD 7237028). The relaxed volume is 3.3% smaller. In the measured cell, the relaxed fractional coordinates put every atom but H within 0.07 Å of its measured place, and every H within 0.22 Å. A measured place of H is often rough, above all where it was found with X-rays, which hardly see H and put it too near the atom that it is bonded to.", "Measured: volume 13.11 Å³/atom (120 K, diffraction)."], "notes_on_the_results": {"notes": ["DFT reaches this structure both by itself and after a learned potential has taken the relaxation's first steps. No distortion of lower symmetry was looked for, except any that an order of spins or orbitals brings, so the crystal may be unstable against one.", "The strongest bonds, judged by their lengths, form separate C₉H₃O₂NSCl₂ groups, and the shortest contact between those is H–N at 2.27 Å. Between atoms other than H it is O–O at 3.21 Å.", "No moments survive from a start with parallel spins.", "The band gap is direct, at the zone-boundary point k = (0.5, 0.5, 0). The valence bands are as high at the zone-boundary point k = (1, 0, 0), to within 0.01 eV. Here k is in the reciprocal axes of the conventional cell."]}, "run_times": {"relaxation_and_ground_state": ["The learned potential PET-MAD, first guess at the structure, which DFT may not use (72 atoms): 31 s on 4 vCPUs (Intel Xeon).", "r²SCAN+rVV10 single point, 2 runs (72 atoms, 15 k-points, spin-polarised): 18 to 24 s each on 16 vCPUs (Intel Xeon).", "r²SCAN+rVV10 relaxation, 5 runs (72 atoms): from 16 s (12 k-points, 6 steps) to 62 s (15 k-points, 12 steps) on 16 vCPUs, summing to 2.6 min.", "r²SCAN+rVV10 single point with band energies, 3 runs (72 atoms, 15 k-points): from 31 s (bands at 15 k-points) to 49 s (bands at 52 k-points) on 16 vCPUs (Intel Xeon), summing to 2.0 min.", "Together these used 88 vCPU-minutes."]}}